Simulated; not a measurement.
{"formula": "Sr(NO3)2", "space_group": "Pa-3", "property": "the electronic and static permittivities, Born charges and optical vibrations at Γ", "method": {"name": "the dielectric response, starting from the crystal as relaxed in r²SCAN", "program": "our DFT code", "run_in": "r²SCAN", "as_run": ["Our DFT code calculated the response to a field and the vibrations at Γ by perturbation theory in r²SCAN, for the relaxed crystal."], "by_quantity": ["birefringence: r²SCAN, of the electrons alone, at long wavelengths; in size", "refractive index: r²SCAN, of the electrons alone, at long wavelengths"], "in_general": "Perturbation theory gives the electronic permittivity and, except in most magnets, the Born charges. Where it can't take the ground state's functional, another stands in. Harmonic vibrations give the ions' part. Against measurements, r²SCAN's electronic permittivity was typically 5% off (HSE06's 2%), at worst 31% high or 66% low, and the top frequency 3%. Across 120 crystals, r²SCAN's static permittivity was typically 4% off below 20, and 21% above. Our DFT code gives the electrons' response and force constants. A repeat uses VASP. Our own scripts take slopes where runs give only forces or Berry phases, impose symmetry and sum rules, find the modes, and apply Gonze and Lee's formulas."}, "notes": ["Our DFT code calculated the response to a field and the vibrations at Γ by perturbation theory in r²SCAN, for the relaxed crystal."], "structure": {"cell": {"a": 7.768}, "sites": [["Sr", "4a", 0, 0, 0], ["N", "8c", 0.3411, 0.3411, 0.3411], ["O", "24d", 0.0275, 0.7298, 0.7805]], "relaxed_in": "r²SCAN", "starting_structure": "a measured one from the Crystallography Open Database"}, "values": {"electronic_permittivity": 2.47, "static_permittivity": 5.6, "refractive_index": 1.572, "birefringence": 0, "lowest_optical_vibration_at_Γ_in_cm⁻¹": 62, "highest_vibration_at_Γ_without_the_longitudinal_shift_in_cm⁻¹": 1460, "highest_vibration_at_Γ_with_the_longitudinal_shift_in_cm⁻¹": 1481}, "notes_on_the_results": {"notes": ["Electronic permittivity ε∞, with the ions held: 2.47. Well below the gap and above the vibrations, the mean gives a refractive index of 1.572.", "Born charges in e, as means over directions: Sr +2.48 (principal values +2.09, +2.68 and +2.68), N +1.94 (principal values +0.23, +2.80 and +2.80), O −1.06 (principal values −1.86, −0.98 and −0.34).", "Static permittivity, with the ions free and the cell held: 5.64. Of the 3.16 that the ions add to the mean, 1.37 comes from the vibration at 162 cm⁻¹ (kinetic energy 51% O, 36% Sr and 13% N) and 0.99 from that at 113 cm⁻¹ (52% O, 35% Sr and 13% N). The lowest vibration that adds 0.1 or more is at 62 cm⁻¹ (50% O and 40% Sr), and adds 0.14. The polar vibrations' mean frequency, weighted by what each adds and taken over inverse squares, is 129 cm⁻¹.", "Optical vibrations at Γ, without the longitudinal shift, run from 62 to 1460 cm⁻¹, and number 105. The lowest one's kinetic energy is 50% O and 40% Sr, and the highest one's 71% N and 29% O. With the field that a long polar wave brings, the highest frequency in any direction is 1481 cm⁻¹."]}, "run_times": {"this_calculation": ["Our DFT code, r²SCAN DFPT Γ-point phonons, permittivity and Born charges with their ground state (36 atoms, 3×3×3 k-mesh): 8.3 min on 16 vCPUs (Intel Xeon)."]}}